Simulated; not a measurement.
{"formula": "MgZnSe2", "space_group": "P-4m2", "property": "a dopant's or impurity's charge states, levels and formation energy", "of": {"defect": "Te on Se's site"}, "series": ["Guests on Se's site in MgZnSe2 (P-4m2)", "Te on Se's site in different crystals"], "results": {"r²SCAN+rVV10": {"method": {"name": "r²SCAN+rVV10 supercell at one k-point, searched from several starting structures in PBEsol, corrected for its size, and set against HSE06's band edges, with the energies of the states that are stable or nearly so from a larger supercell of 96 atoms", "program": "VASP 6.6.1 for the supercells and the alignment of the band edges, and our DFT code for the host's permittivities, gap in HSE06 and competing phases, with our own scripts for the search, the relaxations and the size correction", "known_error": "As it's run here, against 16 measured levels of s and p elements on a site (12 in Si or Ge), this method was 0.09 eV off on average, or 7% of the gap (34% at worst), where guessing mid-gap is 31% off. That passed our mark. It gave no value for 2 more. The tests of the method as it's run here weren't blind: the calculation, and our rules for which values count, were refined after results on those cases had been seen, though nothing was fitted to them. Localised holes have come out as much as 0.8 eV too deep, which for Zn in Ga₂O₃ was 108% of the measured depth. Formation energies were checked only for 8 interstitial 3d metals in Si, and were 0.43 eV (16%) from measured ones on average, and mostly too low.", "formation_energies": "They are VASP's, all lowered by 0.01 eV, which is our DFT code's difference from it on single points at a charge of 0, each with its own elements. That is because VASP's PAW files here are lighter."}, "values": {"host_band_gap_in_HSE06_eV": 2.94, "stable_charges": [1, 0], "transition_levels": [{"charges": "+1/0", "rests_on": "the carrier's orbital in the distorted cell without it, which avoids self-interaction", "above_valence_band_eV": 0.19, "below_conduction_band_eV": 2.75}], "formation_energy_with_fermi_level_at_valence_band_top_eV": {"+3": 0.98, "+2": 0.39, "+1": 0.09, "0": 0.28}, "formation_energy_with_fermi_level_in_mid_gap_eV": 0.28, "growth_for_these_energies": {"favours_the_defect": "most", "chemical_potentials_from_elements_at_0_K_eV": {"Te": 0.0, "Se": -0.59}, "in_equilibrium_with": ["the phases into which the crystal would decompose, in its place", "solid ZnTe from the Materials Project", "solid ZnSe from the Materials Project"]}, "unpaired_electrons": {"+1": 1, "0": 0}}, "bader_charges": {"method": "Bader's partition of r²SCAN+rVV10's density in our DFT code, on VASP's structures and spins, in units of e. They are usually much smaller than formal charges.", "by_the_cell's_charge": {"0": {"guest": -1.1, "atom_that_it_replaces": -1.25, "nearest_neighbours": [{"element": "Mg", "count": 2, "mean_charge": 1.63, "in_the_perfect_crystal": 1.65}, {"element": "Zn", "count": 2, "mean_charge": 0.79, "in_the_perfect_crystal": 0.85}]}}}, "second_code": {"method": "Our DFT code repeated the stable states in r²SCAN+rVV10 as single points on VASP's structures and spins, with its own PAW files and its own energies of the elements. It then searched each for a lower electronic state, with the spin free and the atoms held. The structures, the band edges, any change in a larger supercell and any hydrogen-like estimate are taken from the first calculation, so those aren't checked. For a localised carrier only the closed shell at its structure was repeated, since its energy is taken from that.", "levels_above_valence_band": {"(+1/0)": {"VASP_eV": 0.19, "dft_eV": 0.19, "difference_as_percent_of_the_gap": 0.0}}, "formation_energy_from_the_elements_in_mid_gap": {"VASP_eV": 0.88, "dft_eV": 0.87, "difference_as_percent": -0.7}, "search_by_charge": {"0": "It found no state more than 0.05 eV lower."}}}, "HSE06": {"method": {"name": "HSE06 supercell at one k-point, with the atoms relaxed from where r²SCAN+rVV10 left them after a search in PBEsol, and corrected for its size, with r²SCAN+rVV10's changes of energy in a larger supercell of 96 atoms", "program": "Our DFT code, after the semilocal runs in VASP 6.6.1, with our own scripts for the search, the relaxations and the size correction", "known_error": "As it's run here, against 18 measured levels of s and p elements on a site (13 in Si or Ge), this method was 0.08 eV off on average, or 9% of the gap (36% at worst), and mostly too high, where guessing mid-gap is 32% off. That passed our mark. The tests of the method as it's run here weren't blind: the calculation, and our rules for which values count, were refined after results on those cases had been seen, though nothing was fitted to them. It usually binds a localised hole less deeply than the study in r²SCAN does."}, "values": {"host_band_gap_eV": 2.94, "stable_charges": [2, 0], "transition_levels": [{"charges": "+2/0", "above_valence_band_eV": 0.04, "below_conduction_band_eV": 2.91}]}}, "DD-RSH-CAM": {"method": {"name": "DD-RSH-CAM supercell at one k-point, with the atoms relaxed from where r²SCAN+rVV10 left them after a search in PBEsol, and corrected for its size, with r²SCAN+rVV10's changes of energy in a larger supercell of 96 atoms", "program": "Our DFT code, after the semilocal runs in VASP 6.6.1, with our own scripts for the search, the relaxations and the size correction", "known_error": "As it's run here, against 16 measured levels of s and p elements on a site (13 in Si or Ge), this method was 0.10 eV off on average, or 10% of the gap (42% at worst), and mostly too high, where guessing mid-gap is 31% off. That passed our mark. It gave no value for 2 more. The tests of the method as it's run here weren't blind: the calculation, and our rules for which values count, were refined after results on those cases had been seen, though nothing was fitted to them. Localised holes have come out over 1 eV too deep, which for Li in MgO is over 150% of the measured depth."}, "values": {"host_band_gap_eV": 3.75, "stable_charges": [2, 0], "transition_levels": [{"charges": "+2/0", "above_valence_band_eV": 0.4, "below_conduction_band_eV": 3.35}]}}}, "agreement": "The functionals r²SCAN+rVV10, HSE06 and DD-RSH-CAM agree that this defect can turn positive (a donor level), but not on its charges: in r²SCAN+rVV10 it is stable at a charge of +1 and 0; in HSE06 and DD-RSH-CAM at +2 and 0. A level counts here however deep it is, and needn't dope the crystal. The one level that can be compared is (+2/0): HSE06 and DD-RSH-CAM put it 1% and 11% of the way up their gaps, and differ by 10% of the gap. These results aren't independent: the hybrids start from r²SCAN+rVV10's structures and spins, or from each other's, and try no other charge, and r²SCAN+rVV10 takes HSE06's band edges.", "formation_energy_from_the_elements_in_mid_gap": {"about": "The guest comes from its element at 0 K, and any atom that it replaces returns to its own, so no compound limits their chemical potentials. The Fermi level is in the middle of HSE06's gap, and each method has its own lowest charge there. The elements have r²SCAN's structures and magnetic orders in each method, but for weak moments and moves worth under 0.05 eV, and any change that r²SCAN found in a larger supercell is added in each. Unless it's noted otherwise, the r²SCAN and rev-vdW-DF2 values are VASP's, shifted by our DFT code's difference from it on single points in r²SCAN. The HSE06 value comes from the same code and supercells as its levels, with no dispersion forces. The rev-vdW-DF2 value comes from single points in VASP on r²SCAN's structures and spins, at each charge within 0.5 eV of the lowest in r²SCAN. HSE06's and rev-vdW-DF2's formation energies haven't been checked against measurements.", "r²SCAN+rVV10": {"program": "VASP, shifted towards our DFT code", "charge": 0, "energy_eV": 0.87}, "HSE06": {"program": "our DFT code", "charge": 0, "energy_eV": 0.88, "by_charge_with_fermi_level_at_valence_band_top_eV": {"+2": 0.8, "0": 0.88}}, "rev-vdW-DF2": {"program": "VASP, shifted towards our DFT code", "charge": 0, "energy_eV": 0.9}, "agreement": {"on_the_sign": "they agree", "spread_eV": 0.03, "spread_as_percent_of_the_mean_size": 3}}, "explaining_quantities": {"about": "These are for the first supercell, and the charges that came out stable, except those whose energy is only an estimate. Each functional relaxes from the last one's structure, and stops once it's predicted to gain under 8 meV more (16 in r²SCAN, after its first step), so distances may be a few hundredths of an Å off its own minimum, or still the last one's. One k-point can split bonds that should be equal, by as much as 6% for a soft centre in a narrow gap, and so a splitting of that size doesn't show a real distortion. A guest's move off its site may be false too. Orbitals are Kohn–Sham ones at the supercell's one k-point, which misses the band edges, and count from that functional's own valence-band top with no correction for the cell's charge, so they aren't transition levels. The nearest atoms needn't all be bonded.", "host_band_edges_on_r²SCAN+rVV10's_structure_with_the_mean_potentials_aligned": {"r²SCAN+rVV10": {"valence_band_top_eV": 0.0, "conduction_band_bottom_eV": 2.42}, "HSE06": {"valence_band_top_eV": -0.35, "conduction_band_bottom_eV": 2.6}}, "host_static_permittivity_in_r²SCAN_principal_values": [7.8, 8.1, 8.1], "r²SCAN+rVV10": {"moments_and_shares": "within VASP's atomic spheres", "nearest_atoms_of_the_replaced_atom_Å": {"Zn": [2.46, 2.47], "Mg": [2.55, 2.55]}, "by_charge": {"+1": {"nearest_atoms_Å": {"Zn": [2.65, 2.65], "Mg": [2.86, 2.87]}, "guest_off_its_site_Å": 0.09, "largest_move_of_a_host_atom_Å": 0.31, "percent_of_the_trapped_carrier_on_the_guest": 45}, "0": {"no_atom_moved_in_this_functional": true, "nearest_atoms_Å": {"Zn": [2.6, 2.6], "Mg": [2.71, 2.71]}, "guest_off_its_site_Å": 0.03, "largest_move_of_a_host_atom_Å": 0.18, "the_cell's_moment_μB": 0, "highest_filled_orbital": {"eV": -0.06, "percent_on_the_guest": 25}, "lowest_empty_orbital": {"eV": 3.42, "percent_on_the_guest": 2}}}}, "HSE06": {"moments_and_shares": "Hirshfeld's and Voronoi's, in our DFT code", "nearest_atoms_of_the_replaced_atom_Å": {"Zn": [2.47, 2.47], "Mg": [2.54, 2.54]}, "by_charge": {"+2": {"nearest_atoms_Å": {"Se": [2.61], "Zn": [2.71], "Mg": [2.8, 2.8]}, "guest_off_its_site_Å": 0.71, "largest_move_of_a_host_atom_Å": 0.82, "the_cell's_moment_μB": 0, "highest_filled_orbital": {"eV": -0.21, "percent_on_the_guest": 18}, "lowest_empty_orbital": {"eV": 2.34, "percent_on_the_guest": 37}}, "0": {"no_atom_moved_in_this_functional": true, "nearest_atoms_Å": {"Zn": [2.61, 2.61], "Mg": [2.71, 2.71]}, "guest_off_its_site_Å": 0.03, "largest_move_of_a_host_atom_Å": 0.18, "the_cell's_moment_μB": 0, "highest_filled_orbital": {"eV": -0.06, "percent_on_the_guest": 25}, "lowest_empty_orbital": {"eV": 4.01, "percent_on_the_guest": 1}}}}, "DD-RSH-CAM": {"moments_and_shares": "Hirshfeld's and Voronoi's, in our DFT code", "nearest_atoms_of_the_replaced_atom_Å": {"Zn": [2.48, 2.48], "Mg": [2.54, 2.54]}, "by_charge": {"+2": {"nearest_atoms_Å": {"Se": [2.6], "Zn": [2.72], "Mg": [2.79, 2.8]}, "guest_off_its_site_Å": 0.72, "largest_move_of_a_host_atom_Å": 0.82, "the_cell's_moment_μB": 0, "highest_filled_orbital": {"eV": -0.19, "percent_on_the_guest": 21}, "lowest_empty_orbital": {"eV": 3.01, "percent_on_the_guest": 36}}, "0": {"no_atom_moved_in_this_functional": true, "nearest_atoms_Å": {"Zn": [2.61, 2.61], "Mg": [2.7, 2.7]}, "guest_off_its_site_Å": 0.03, "largest_move_of_a_host_atom_Å": 0.18, "the_cell's_moment_μB": 0, "highest_filled_orbital": {"eV": -0.03, "percent_on_the_guest": 28}, "lowest_empty_orbital": {"eV": 4.82, "percent_on_the_guest": 1}}}}}, "structure": {"host": {"relaxed_in": "r²SCAN+rVV10", "relaxed_by": "our DFT code", "cell": {"a": 4.081, "c": 5.816}, "sites": [["Mg", "1a", 0, 0, 0], ["Zn", "1c", 0.5, 0.5, 0.5], ["Se", "2g", 0, 0.5, 0.2628]], "starting_structure": "an ordered model of a disordered alloy, made by putting other elements into a structure from the Materials Project or the Crystallography Open Database and relaxing it with the learned potential PET-OMat"}, "defect_in_r²SCAN+rVV10": {"supercell_vectors_Å": [[-4.081, -8.161, -5.816], [4.081, -8.161, 5.816], [-8.161, 4.081, 5.816]], "the_16_nearest_atoms_from_the_guest_by_charge_Å": {"+1": [["Zn", -2.24, -0.02, 1.41], ["Zn", 2.22, 0.0, 1.44], ["Mg", -0.01, 2.13, -1.91], ["Mg", -0.02, -2.18, -1.88], ["Se", -0.02, 3.93, -0.09], ["Se", -2.08, 2.04, 2.72], ["Se", -0.02, -3.98, -0.08], ["Se", -2.07, -2.07, 2.71], ["Se", 2.07, -2.08, 2.72], ["Se", 2.06, 2.06, 2.74], ["Se", -4.13, -0.03, -0.11], ["Se", 4.13, 0.0, -0.06], ["Se", 2.09, -2.06, -3.19], ["Se", 2.11, 2.02, -3.21], ["Se", -2.12, 2.03, -3.24], ["Se", -2.12, -2.07, -3.22]], "0": [["Zn", -2.15, 0.0, 1.47], ["Zn", 2.14, 0.0, 1.48], ["Mg", -0.01, -2.18, -1.61], ["Mg", -0.01, 2.17, -1.62], ["Se", 2.06, 2.06, 2.82], ["Se", -2.06, -2.06, 2.82], ["Se", 2.06, -2.06, 2.83], ["Se", -2.07, 2.06, 2.82], ["Se", -0.02, 4.1, 0.03], ["Se", -0.01, -4.1, 0.03], ["Se", -4.12, -0.01, 0.02], ["Se", 4.12, 0.01, 0.04], ["Se", 2.06, -2.06, -3.06], ["Se", 2.07, 2.05, -3.06], ["Se", -2.08, 2.05, -3.06], ["Se", -2.08, -2.06, -3.06]]}}}, "notes": {"on all the methods": ["Charges from +4 to −2 were calculated, in a supercell of 48 atoms whose images lie 10.8 Å apart. There, at one mean-value k-point, away from Γ, VASP relaxed 61 defect structures with PBEsol, and then, with r²SCAN+rVV10, the best at each charge that the defect held. A relaxation stops, often at its first step in the second functional, once it is predicted to gain under 4 meV more in the first or 8 meV in the second (16 after its first step), and that gain is counted. One that runs out of steps may have up to 50 meV left. The size correction (after Kumagai and Oba) uses a static permittivity of 7.8 to 8.1 by axis. Of the structures in PBEsol, 20 began from random distortions, at charges of +2, +1 and 0. Where PBEsol left other forms near the best there, the lowest few were relaxed in r²SCAN+rVV10 too. Last, six in PBEsol began from the best structure of a nearby charge. That stage found no clearly lower state that is counted.", "An electron that might trap itself beside it wasn't sought.", "Only the nearest neighbours are listed, so longer bonds may be left out.", "Every value leaves out spin–orbit coupling, which in r²SCAN+rVV10 narrows the host's gap by 0.12 eV (5%).", "The host was relaxed with its symmetry kept. On a coarser k-mesh that both codes took, VASP's gap with the supercell's PAW files differs from our DFT code's in HSE06 by −0.015 eV (−0.5%), and in DD-RSH-CAM by −0.023 eV (−0.6%).", "DD-RSH-CAM's share of exact exchange comes from the electronic permittivity in r²SCAN, and wasn't made self-consistent. Fitted to the screening in the random-phase approximation on r²SCAN's bands, its inverse range is 1.19 Å⁻¹.", "The search can still miss a lower structure. In 91 settled defects of a random sample, twelve further random starting structures at each charge that they held lowered the least energy at some Fermi level by over 0.1 eV in 11, in r²SCAN's first supercell. The median of those falls was 0.4 eV (17% of the gap), and the largest 1.9 eV. Counting unstable charges too, 27 of 424 states fell by over 0.1 eV. This record's values include no such further random structures.", "To scale any error here, 0.1 eV is 3.4% of this crystal's gap in HSE06. The tests and other runs of ours that the methods' notes cite mostly used earlier builds of the programs."], "on r²SCAN+rVV10": ["Aligned by the mean electrostatic potential, HSE06's valence-band top lies 0.35 eV below r²SCAN+rVV10's, and its conduction-band bottom 0.18 eV above r²SCAN+rVV10's, whose gap is 2.42 eV with the supercell's settings. Unless it is said below, a deep level stays put while those edges move, so its depth changes by that edge's shift.", "With r²SCAN+rVV10, VASP also relaxed the states that are stable or nearly so in a larger supercell, of 96 atoms whose images lie 14.2 Å apart, and corrected them likewise. That changed their energies by +0.05 eV at +1 with the hole trapped and −0.01 eV at 0. One more state was run in that cell, but at a charge of +1 in a form that isn't r²SCAN+rVV10's stable one, a carrier that was held in the first cell didn't stay localised there by our test, which can be too strict, so its energy is less sure. The results include those changes, while the structures and the relaxation that follows a capture are the first cell's. Any other charge takes the change of the nearest one that was repeated without a trapped carrier. Counting from the valence-band top, the first cell alone gave (+1/0) at 0.26 eV.", "At the level (+1/0) the hole is localised on a single Te (one with 2 Mg and 2 Zn neighbours). Its energy is taken from the orbital that it empties, in the distorted cell with that orbital filled, since r²SCAN would spread it out, and moves with the valence-band top from r²SCAN to HSE06.", "At a charge of 0, it has 2 Zn at 2.60 Å and 2 Mg at 2.71 Å, where Se had 2 Zn at 2.46 Å and 2 Mg at 2.55 Å. At a charge of +1 the defect has the localised hole. 45% of its orbital is on one Te, with 25% in all on two Se nearby. The Te's 2 bonds to Zn, of 2.60 Å, lengthen by 0.05 Å, and its 2 bonds to Mg, of 2.71 Å, lengthen by 0.16 Å.", "At a charge of +2 it or the atoms near it can rearrange, but the best such structure that was found misses being stable by 0.30 eV where it comes nearest: it has 1 Se at 2.65 Å, 1 Zn at 2.69 Å and 2 Mg at 2.82 Å, where Se had 2 Zn at 2.46 Å and 2 Mg at 2.55 Å (of which 1 Zn is now 3.68 Å away), and lies 0.7 Å off the site, and one Se atom has moved 0.8 Å towards the defect's site.", "These energies put the crystal 29 meV per atom above its competing phases of other formulas, which is within the functional's error, so it is taken as level with them, which narrows the chemical potentials' range or fixes them.", "The following capture's numbers are only for information, and aren't settled, since the carrier is loosely trapped, and in an earlier test in GaN such a one's emission came out 0.8 eV too low, or 23% of its gap. At a charge of +1 the defect can capture an electron from the conduction-band bottom, which frees 2.75 eV. The atoms then move, by 3.3 amu^½ Å in mass-weighted distance, and give 0.39 eV to phonons, so the emission peaks at 2.36 eV. Of that relaxation, 0.11 eV is the correction for the cell's size, mostly for the ions' polarisation beyond it. The motion and its forces are only those within the cell. By the forces that set off that motion, the phonons' mean energy is 28 meV, and so the Huang–Rhys factor is 14. That makes the band 0.24 eV wide at half its height in the cold, and 0.35 eV at 300 K. The two states' parabolas cross 3.6 eV up, which is the classical barrier to capture without light. Any error in HSE06's gap passes into these energies.", "With the Fermi level at the valence-band top, the formation energy is 1.49 eV at a charge of +4. By these runs that charge is never stable, and in a larger cell the defect may not keep it.", "The size correction reaches 1.9 eV in the first supercell, so the energy at a charge of +3 is less sure. At a charge of +1 the hole is no deeper than so loose a carrier can come out too deep, so it may not be localised at all. In GaN, two holes that spread as far over their neighbours as this one still came out about 0.2 eV too deep, or 6% of its gap, in the larger supercell. HSE06 often makes so wide a gap too narrow, by a few tenths of an eV or, in the widest, by over 2 eV, so levels may lie further from one edge or both than is given, and one just inside the true gap may be missed. The edges' error also passes into the formation energies of charged states, and of those with a shallow or localised carrier.", "The chemical potentials rest on energies at 0 K in r²SCAN+rVV10, by our DFT code, of the elements, the host and any competing phases, each relaxed within its symmetry and searched for lower magnetic states in small cells. Those phases were picked from lists of known and predicted crystals by earlier calculations and learned potentials' estimates, so one may have been missed. Unmeasured cells that seem to be only the host with a little of the guest weren't counted.", "The formation energy depends only on the difference between the two chemical potentials, and other pairs may give the same."], "on HSE06": ["Our DFT code then relaxed the perfect cell and six of the defect's structures in HSE06, on the same lattice but without dispersion forces. The perfect cell's atoms moved by up to 0.01 Å, which gained 0.00 eV, and the defect's structures were given the same moves beforehand. The valence-band top and the gap of 2.94 eV are HSE06's by our DFT code for the crystal's own cell, whose atoms were relaxed likewise, but on a k-mesh and with its symmetry kept. That hardly changed the gap.", "At each structure's end our DFT code searched for a lower electronic state, with the net spin free. The atoms were held in that search, so it can miss a state that is lower only once they have moved. For the states that count it found none more than 0.03 eV lower.", "With r²SCAN+rVV10, VASP also relaxed the states that are stable or nearly so in a larger supercell, of 96 atoms whose images lie 14.2 Å apart, and corrected them likewise. That changed their energies by +0.05 eV at +1 and −0.01 eV at 0. One more state was run in that cell, but at a charge of +1 in a form that isn't r²SCAN+rVV10's stable one, a carrier that was held in the first cell didn't stay localised there by our test, which can be too strict, so its energy is less sure. HSE06 wasn't run in that cell, and its energies at those charges are given the same changes. Any other charge takes the change of the nearest one that was repeated without a trapped carrier. Where its own hole is spread and not trapped, that state takes the change of the one without it.", "As the Fermi level rises through the gap, the defect's charge goes from +2 to 0. (+2/0) lies 0.04 eV above the valence-band top and 2.91 eV below the conduction-band bottom. It takes more than one electron at once (negative U), and there the charge +1 lies 0.14 eV higher. No negative state was found to be stable in the gap.", "Counting from the valence-band top, the study from r²SCAN+rVV10's energies, in the same gap, has (+1/0) at 0.19 eV. That study's energy at a charge of +1 isn't plain r²SCAN's, whose self-interaction tends to spread a carrier. The trapped hole's energy is taken from its orbital, as calculated in the same structure without that carrier.", "At a charge of 0, it has 2 Zn at 2.61 Å and 2 Mg at 2.71 Å, where Se had 2 Zn at 2.47 Å and 2 Mg at 2.55 Å. At a charge of +2, it has 1 Se at 2.61 Å, 1 Zn at 2.71 Å and 2 Mg at 2.80 Å, where Se had 2 Zn at 2.47 Å and 2 Mg at 2.55 Å (of which 1 Zn is now 3.75 Å away), and lies 0.7 Å off the site, and one Se atom has moved 0.8 Å towards the defect's site.", "The defect's own relaxation in HSE06 gained 0.03 eV at +4, 0.03 eV at +3, 0.02 eV at +2, 0.03 eV at +1 and 0.00 eV at 0.", "The following capture's numbers are only for information, and aren't settled, since one of its two states isn't counted as stable. At a charge of +2 the defect can capture an electron from the conduction-band bottom, which frees 2.77 eV. The atoms then move, by 14.4 amu^½ Å in mass-weighted distance, and give 1.76 eV to phonons, so the emission peaks at 1.01 eV. Of that relaxation, 0.03 eV is the correction for the cell's size, mostly for the ions' polarisation beyond it. The motion and its forces are only those within the cell. By the forces that set off that motion, the phonons' mean energy is 17 meV, and so the Huang–Rhys factor is 101. That makes the band 0.41 eV wide at half its height in the cold, and 0.72 eV at 300 K. The two states' parabolas cross 0.15 eV up, which is the classical barrier to capture without light. Any error in HSE06's gap passes into these energies. This capture is at the level (+2/+1), 0.17 eV above the valence-band top and 2.77 eV below the conduction-band bottom. That isn't among the levels above, since the state at a charge of +1 misses being stable by 0.14 eV where it comes nearest. In that state, with one unpaired electron and 44% of the atoms' spin on one Te, it has 2 Zn at 2.64 Å and 2 Mg at 2.86 Å, where Se had 2 Zn at 2.47 Å and 2 Mg at 2.55 Å.", "That near the valence-band top, and at so high a charge, (+2/0) may not lie in the gap at all, given the error of the correction for the cell's size.", "HSE06 often makes so wide a gap too narrow, by a few tenths of an eV or, in the widest, by over 2 eV, so levels may lie further from one edge or both than is given, and one just inside the true gap may be missed."], "on DD-RSH-CAM": ["Our DFT code then relaxed the perfect cell and six of the defect's structures in DD-RSH-CAM, on the same lattice but without dispersion forces. The perfect cell's atoms moved by up to 0.02 Å, which gained 0.04 eV, and the defect's structures were given the same moves beforehand. The valence-band top and the gap of 3.75 eV are DD-RSH-CAM's by our DFT code for the crystal's own cell, whose atoms were relaxed likewise, but on a k-mesh and with its symmetry kept. That widened the gap by 0.01 eV. DD-RSH-CAM's share of exact exchange falls from 100% at short range to 19% at long range, which is the inverse of the crystal's electronic permittivity, and is half way between at 0.4 Å.", "At each structure's end our DFT code searched for a lower electronic state, with the net spin free. The atoms were held in that search, so it can miss a state that is lower only once they have moved. For the states that count it found none more than 0.03 eV lower.", "With r²SCAN+rVV10, VASP also relaxed the states that are stable or nearly so in a larger supercell, of 96 atoms whose images lie 14.2 Å apart, and corrected them likewise. That changed their energies by +0.05 eV at +1 and −0.01 eV at 0. One more state was run in that cell, but at a charge of +1 in a form that isn't r²SCAN+rVV10's stable one, a carrier that was held in the first cell didn't stay localised there by our test, which can be too strict, so its energy is less sure. DD-RSH-CAM wasn't run in that cell, and its energies at those charges are given the same changes. Any other charge takes the change of the nearest one that was repeated without a trapped carrier. Where its own hole is spread and not trapped, that state takes the change of the one without it.", "As the Fermi level rises through the gap, the defect's charge goes from +2 to 0. (+2/0) lies 0.40 eV above the valence-band top and 3.35 eV below the conduction-band bottom. It takes more than one electron at once (negative U), and there the charge +1 lies 0.18 eV higher. No negative state was found to be stable in the gap.", "Counting from the valence-band top, the study from r²SCAN+rVV10's energies, in HSE06's gap of 2.9 eV, has (+1/0) at 0.19 eV. That puts (+1/0) 2.75 eV below HSE06's conduction-band bottom. That study's energy at a charge of +1 isn't plain r²SCAN's, whose self-interaction tends to spread a carrier. The trapped hole's energy is taken from its orbital, as calculated in the same structure without that carrier.", "At a charge of 0, it has 2 Zn at 2.61 Å and 2 Mg at 2.70 Å, where Se had 2 Zn at 2.47 Å and 2 Mg at 2.54 Å. At a charge of +2, it has 1 Se at 2.60 Å, 1 Zn at 2.72 Å and 2 Mg at 2.79 Å, where Se had 2 Zn at 2.47 Å and 2 Mg at 2.54 Å (of which 1 Zn is now 3.74 Å away), and lies 0.7 Å off the site, and one Se atom has moved 0.8 Å towards the defect's site.", "At a charge of +4 it can rearrange, but the best such structure that was found misses being stable by 0.24 eV where it comes nearest: it has 2 Se at 2.55 Å and 1 Zn at 2.99 Å, where Se had 2 Zn at 2.47 Å and 2 Mg at 2.54 Å (of which 2 Mg are now 3.42 to 4.02 Å away and 1 Zn is now 4.18 Å away), and lies 1.5 Å off the site, and one Mg atom has moved 2.2 Å away from the defect's site.", "The defect's own relaxation in DD-RSH-CAM gained 0.05 eV at +4, 0.05 eV at +3, 0.03 eV at +2, 0.01 eV at +1 and 0.00 eV at 0.", "The following capture's numbers are only for information, and aren't settled, since one of its two states isn't counted as stable. At a charge of +2 the defect can capture an electron from the conduction-band bottom, which frees 3.18 eV. The atoms then move, by 14.4 amu^½ Å in mass-weighted distance, and give 1.76 eV to phonons, so the emission peaks at 1.41 eV. Of that relaxation, 0.03 eV is the correction for the cell's size, mostly for the ions' polarisation beyond it. The motion and its forces are only those within the cell. By the forces that set off that motion, the phonons' mean energy is 18 meV, and so the Huang–Rhys factor is 99. That makes the band 0.42 eV wide at half its height in the cold, and 0.72 eV at 300 K. The two states' parabolas cross 0.28 eV up, which is the classical barrier to capture without light. Any error in DD-RSH-CAM's gap passes into these energies. This capture is at the level (+2/+1), 0.58 eV above the valence-band top and 3.18 eV below the conduction-band bottom. That isn't among the levels above, since the state at a charge of +1 misses being stable by 0.18 eV where it comes nearest. In that state, with one unpaired electron and 52% of the atoms' spin on one Te, it has 2 Zn at 2.68 Å and 2 Mg at 2.88 Å, where Se had 2 Zn at 2.47 Å and 2 Mg at 2.54 Å."]}, "run_times": ["HSE06 single point, with a search for lower states, in our DFT code, 2 runs (48 atoms): 129 to 347 s each on 8 vCPUs (AMD EPYC, Intel Xeon).", "HSE06 relaxation, with a search for lower states, in our DFT code, 7 runs (48 atoms): 86 to 662 s each on 8 vCPUs (AMD EPYC, Intel Xeon).", "HSE06 band edges of the host in our DFT code (4 atoms): 5 s on 16 vCPUs (AMD EPYC).", "HSE06 relaxation of the host's own cell in our DFT code (4 atoms): 27 s on 8 vCPUs (Intel Xeon).", "HSE06 band edges of the host in our DFT code (4 atoms): 19 s on 8 vCPUs (Intel Xeon).", "DD-RSH-CAM single point, with a search for lower states, in our DFT code, 2 runs (48 atoms): 221 to 862 s each on 8 vCPUs (AMD EPYC, Intel Xeon).", "DD-RSH-CAM relaxation, with a search for lower states, in our DFT code, 7 runs (48 atoms): 173 to 1,017 s each on 8 vCPUs (AMD EPYC, Intel Xeon).", "DD-RSH-CAM band edges of the host in our DFT code (4 atoms): 6 s on 16 vCPUs (AMD EPYC).", "DD-RSH-CAM relaxation of the host's own cell in our DFT code (4 atoms): 16 s on 8 vCPUs (Intel Xeon).", "DD-RSH-CAM band edges of the host in our DFT code (4 atoms): 14 s on 8 vCPUs (Intel Xeon).", "HSE06 single point of a reference in our DFT code, 2 runs (3 atoms): 17 to 22 s each on 8 vCPUs (AMD EPYC).", "r²SCAN+rVV10 single point, with a search for lower states, in our DFT code, 3 runs (48 atoms): 36 to 50 s each on 8 vCPUs (AMD EPYC).", "r²SCAN+rVV10 single point of a reference in our DFT code, 2 runs (3 atoms): 3 to 18 s each on 8 vCPUs (AMD EPYC, Intel Xeon)."]}